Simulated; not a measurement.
{"material": "ZrO2 with Ga on 6.25% of the cation sites and compensating vacancies on 1.56% of the O sites, as a (001) film at +1% biaxial strain", "series": ["Fluorite oxides with 2 Ga on cation sites and 1 anion vacancy, in a cell of 32 formula units, as a (001) film at +1% strain: the host changes", "ZrO2 with 2 X on cation sites and 1 anion vacancy, in a cell of 32 formula units, as a (001) film at +1% strain: the element X changes", "ZrO2 with 2 Ga on cation sites and 1 anion vacancy, in a cell of 32 formula units, as a (001) film: the strain changes"], "method": "Plane-wave PAW DFT in our DFT code, with static nuclei, in a neutral periodic cell of 32 formula units, Zr30Ga2O63. Structures were searched with the learned potential PET-MAD, which also proposed the steps, and relaxed on r²SCAN+rVV10's forces at the k-point (¼, ¼, ¼). Values in r²SCAN, PBEsol and LDA are each relaxed again in that functional, on its own lattice, and HSE06's are single points on the r²SCAN+rVV10 structures. Energies, gaps and charges are taken on four k-points that include Γ, after a search for lower electronic states, which also tries spin in the main method, and in the others if the gap is narrow. A gap is between the last filled and the first empty level there, a defect's included. The smooth cutoff is centred at 570 eV, or 510 eV in HSE06. The film is a bulk cell with no surfaces, whose plane is held at this strain from the same composition's stress-free polar phase (positive is tensile). It can stretch and shear out of that plane. The polar phase's long axis is a, its polar and spacer layers alternate along b, and its polar axis is c. Space groups are those of the pure oxides. Each phase was tested for a plateau by relaxing its atoms further, towards 0.001 eV/Å, and then its cell if they moved, and any fall of over 0.5 meV per formula unit was kept. The cations are in one fixed quasi-random arrangement. Coordinations are Hoppe's effective ones, with their weighted bond lengths. PET-MAD tried each compensating vacancy or guest anion on each site in turn, separately in each stress-free phase. The search for the tetragonal phase leans against forms in which Hf and Zr lose their eighth bond, and of two searches for a sevenfold phase, one that keeps it whole is preferred to one that half collapses. Each rival phase is clamped to the same plane, in the lowest of the orientations that fit it best. The polar phase has the film's named orientation, and is listed again in its own lowest one, which is the fair match for its rivals. Lattices are in the first one's axes. The orientations that are tried follow the pure phase's shape and symmetry, so with dopants or vacancies an untried one can lie lower. The other methods keep the main one's orientations, which needn't be their lowest, as the functionals differ in how far they favour a denser one. A phase that wasn't found may last in an orientation that fits less well. Two cells' levels are lined up by the mean electrostatic potential at their O atoms. There is no vibrational, surface or interface energy.", "known_errors": ["The checks against measurements give mean differences, for r²SCAN+rVV10 unless another method is named. Our marks were set beforehand. A value's is in brackets, and changes between compositions or stresses have to be within 50% of their size, with 80% going the right way.", "The polar phase's lattice constants, against measured ones of HfO2 with Ce, Y or Zr and of ZrO2: 0.6% off on 16 values (mark 1%). This met our marks.", "The HSE06 gap, against a film of Hf0.5Zr0.5O2: 6% too high on 1 value (mark 10%). This met our marks.", "The tetragonal phase's energy over the monoclinic's at 0 K, against the heats of that change in hot HfO2 and ZrO2: 28% too high on 2 values (mark 30%); the change is 98% off. This missed our marks.", "Whether the dopants with which one lab found a high remanent polarisation (Y, La, Sr, Ba, Nd, Sm and Er) favour polar over monoclinic HfO2, at 6.25%, more than those with a low one (Al, Ga, In, Mg, Co and Ni): 42 of 42 pairs go the right way. This met our marks. The order within either group wasn't tested.", "Which way HfO2's phases move with more Y, Sr, Ba, Mg or Ce, against experiment: 5 of 6 go the right way. This met our marks. The wrong one is Mg's.", "Other dopants weren't checked, nor the effects of vacancies or strain.", "VASP's r²SCAN+rVV10 differs by 6% on 23 energies (of 36 meV per formula unit on average).", "In undoped crystals, on 33 energies (of 47 meV per formula unit on average), the differences from the RPA are 6% for r²SCAN+rVV10, 33% for r²SCAN, 13% for PBEsol, 35% for LDA and 50% for HSE06.", "A doped cell's stress-free phases are searched twice, the second time harder. So a lower form may remain.", "Another quasi-random arrangement of the dopants changed 84 energies between phases by 24% on average, and 28 meV per formula unit at most."], "doubts": ["Some of these results are doubtful; see the notes after them."], "energy_over_the_polar_phase_meV_per_formula_unit": {"monoclinic (P2₁/c)": {"r²SCAN+rVV10": -28.0, "r²SCAN": -45.1, "PBEsol": -44.6, "LDA": -30.0, "HSE06": -61.5, "methods_agree_on_the_sign": "yes"}, "antipolar orthorhombic (Pbca)": {"r²SCAN+rVV10": 3.5, "r²SCAN": 10.2, "PBEsol": 3.2, "LDA": -0.3, "HSE06": 13.2, "methods_agree_on_the_sign": "too close to tell"}, "tetragonal (P4₂/nmc)": {"r²SCAN+rVV10": 2.7, "r²SCAN": -21.5, "PBEsol": -22.7, "LDA": -1.8, "HSE06": 4.9, "methods_agree_on_the_sign": "no"}, "best-oriented polar": {"r²SCAN+rVV10": -4.3, "r²SCAN": -4.3, "PBEsol": -4.1, "LDA": -4.0, "HSE06": -4.7, "methods_agree_on_the_sign": "yes"}}, "lowest_of_these": {"r²SCAN+rVV10": "monoclinic", "r²SCAN": "monoclinic", "PBEsol": "monoclinic", "LDA": "monoclinic", "HSE06": "monoclinic"}, "changes": {"from": "ZrO2 with Ga on 6.25% of the cation sites and compensating vacancies on 1.56% of the O sites, as a (001) film at 0% biaxial strain", "the monoclinic (P2₁/c) phase's energy over that of the polar phase in the film's named orientation, in meV per formula unit": {"r²SCAN+rVV10": -8.0, "r²SCAN": -12.4, "PBEsol": -7.2, "LDA": -5.1, "HSE06": -17.4, "methods_agree_on_the_sign": "yes"}, "the antipolar orthorhombic (Pbca) phase's energy over that of the polar phase in the film's named orientation, in meV per formula unit": {"r²SCAN+rVV10": -1.7, "r²SCAN": -0.4, "PBEsol": -2.0, "LDA": -3.3, "HSE06": -0.1, "methods_agree_on_the_sign": "too close to tell"}, "the tetragonal (P4₂/nmc) phase's energy over that of the polar phase in the film's named orientation, in meV per formula unit": {"r²SCAN+rVV10": 3.2, "r²SCAN": -23.9, "PBEsol": -24.2, "LDA": 8.1, "HSE06": 0.5, "methods_agree_on_the_sign": "no"}, "the best-oriented polar phase's energy over that of the polar phase in the film's named orientation, in meV per formula unit": {"r²SCAN+rVV10": -4.3, "r²SCAN": -4.3, "PBEsol": -4.1, "LDA": -4.0, "HSE06": -4.7, "methods_agree_on_the_sign": "yes"}, "the polar phase's gap, in eV": {"r²SCAN+rVV10": -0.05, "r²SCAN": -0.04, "PBEsol": -0.03, "LDA": -0.06, "HSE06": -0.05, "methods_agree_on_the_sign": "too close to tell"}, "the polar phase's last filled and first empty levels, in eV": {"HSE06": [-0.02, -0.08]}}, "phases": {"polar orthorhombic (Pca2₁)": {"search": "PET-MAD relaxed 17 starts, of which 17 kept this phase, and r²SCAN+rVV10 refined 1.", "r²SCAN+rVV10": {"a_b_c_A": [5.314, 5.101, 5.049], "angles_deg": [90.4, 90.1, 90.0], "volume_per_cation_site_A3": 34.21, "by_element": {"Ga": {"coordination": 4.7, "bond_A": 1.953, "bader_charge_e": 2.0}, "Zr": {"coordination": 6.5, "bond_A": 2.143, "bader_charge_e": 2.69}, "O": {"coordination": 3.2, "bond_A": 2.131, "bader_charge_e": -1.34}}, "mean_anion_shifts_from_fluorite_A": {"tetragonal_along_a": 0.366, "polar_along_c": 0.227, "antipolar_along_c": 0.232}, "mean_stress_in_the_plane_GPa": 3.9, "rms_shift_from_the_pure_phase_A": 0.16}, "r²SCAN": {"a_b_c_A": [5.333, 5.112, 5.063], "angles_deg": [90.4, 90.0, 90.0]}, "PBEsol": {"a_b_c_A": [5.3, 5.091, 5.037], "angles_deg": [90.4, 90.0, 90.0]}, "LDA": {"a_b_c_A": [5.249, 5.057, 4.996], "angles_deg": [90.4, 90.1, 90.0]}, "gap_eV": {"r²SCAN+rVV10": 3.97, "r²SCAN": 4.0, "PBEsol": 3.54, "LDA": 3.54, "HSE06": 5.09}, "lowest_sites_found": [{"what": "anion vacancy", "bonded_sites": ["Ga", "Zr", "Zr"], "nearest_dopant_A": 2.2}]}, "monoclinic (P2₁/c)": {"search": "PET-MAD relaxed 22 starts, of which 22 kept this phase, and r²SCAN+rVV10 refined 4.", "r²SCAN+rVV10": {"a_b_c_A": [5.314, 5.101, 5.181], "angles_deg": [90.2, 99.2, 90.0], "volume_per_cation_site_A3": 34.65, "by_element": {"Ga": {"coordination": 5.1, "bond_A": 1.972, "bader_charge_e": 2.0}, "Zr": {"coordination": 6.6, "bond_A": 2.128, "bader_charge_e": 2.68}, "O": {"coordination": 3.3, "bond_A": 2.12, "bader_charge_e": -1.34}}, "mean_stress_in_the_plane_GPa": -3.4}, "r²SCAN": {"a_b_c_A": [5.333, 5.112, 5.192], "angles_deg": [90.2, 99.3, 90.0]}, "PBEsol": {"a_b_c_A": [5.3, 5.091, 5.175], "angles_deg": [90.2, 99.6, 90.0]}, "LDA": {"a_b_c_A": [5.249, 5.057, 5.137], "angles_deg": [90.2, 99.6, 90.0]}, "gap_eV": {"r²SCAN+rVV10": 4.15, "r²SCAN": 4.18, "PBEsol": 3.58, "LDA": 3.55, "HSE06": 5.26}, "last_filled_and_first_empty_levels'_shifts_from_the_polar_phase_eV": {"HSE06": [0.08, 0.26]}, "lowest_sites_found": [{"what": "anion vacancy", "bonded_sites": ["Ga", "Zr", "Zr"], "nearest_dopant_A": 2.1}]}, "antipolar orthorhombic (Pbca)": {"search": "PET-MAD relaxed 18 starts, of which 18 kept this phase, and r²SCAN+rVV10 refined 2.", "r²SCAN+rVV10": {"a_b_c_A": [5.314, 5.101, 4.984], "angles_deg": [90.3, 90.5, 90.0], "volume_per_cation_site_A3": 33.77, "by_element": {"Ga": {"coordination": 4.9, "bond_A": 1.985, "bader_charge_e": 2.0}, "Zr": {"coordination": 6.7, "bond_A": 2.151, "bader_charge_e": 2.69}, "O": {"coordination": 3.4, "bond_A": 2.138, "bader_charge_e": -1.34}}, "mean_stress_in_the_plane_GPa": 3.5}, "r²SCAN": {"a_b_c_A": [5.333, 5.112, 4.995], "angles_deg": [90.4, 90.5, 90.0]}, "PBEsol": {"a_b_c_A": [5.3, 5.091, 4.975], "angles_deg": [90.3, 90.5, 90.0]}, "LDA": {"a_b_c_A": [5.249, 5.057, 4.94], "angles_deg": [90.3, 90.5, 90.0]}, "gap_eV": {"r²SCAN+rVV10": 4.05, "r²SCAN": 4.09, "PBEsol": 3.56, "LDA": 3.56, "HSE06": 5.19}, "last_filled_and_first_empty_levels'_shifts_from_the_polar_phase_eV": {"HSE06": [-0.02, 0.08]}, "lowest_sites_found": [{"what": "anion vacancy", "bonded_sites": ["Ga", "Zr", "Zr"], "nearest_dopant_A": 2.2}]}, "tetragonal (P4₂/nmc)": {"search": "PET-MAD relaxed 25 starts, of which 25 kept this phase, and r²SCAN+rVV10 refined 4.", "r²SCAN+rVV10": {"a_b_c_A": [5.314, 5.101, 5.05], "angles_deg": [89.6, 87.4, 90.0], "volume_per_cation_site_A3": 34.19, "by_element": {"Ga": {"coordination": 4.0, "bond_A": 1.877, "bader_charge_e": 1.99}, "Zr": {"coordination": 6.2, "bond_A": 2.137, "bader_charge_e": 2.69}, "O": {"coordination": 3.0, "bond_A": 2.12, "bader_charge_e": -1.34}}, "mean_stress_in_the_plane_GPa": 4.0, "rms_shift_from_the_pure_phase_A": 0.18, "share_of_Hf_and_Zr_with_eight_bonds_of_those_that_vacancies_allow": 0.72}, "r²SCAN": {"a_b_c_A": [5.333, 5.112, 5.163], "angles_deg": [90.1, 81.3, 90.0]}, "PBEsol": {"a_b_c_A": [5.3, 5.091, 5.148], "angles_deg": [90.1, 81.0, 90.0]}, "LDA": {"a_b_c_A": [5.249, 5.057, 4.991], "angles_deg": [89.6, 88.3, 90.0]}, "gap_eV": {"r²SCAN+rVV10": 4.22, "r²SCAN": 4.28, "PBEsol": 3.79, "LDA": 3.81, "HSE06": 5.34}, "last_filled_and_first_empty_levels'_shifts_from_the_polar_phase_eV": {"HSE06": [-0.14, 0.12]}, "lowest_sites_found": [{"what": "anion vacancy", "bonded_sites": ["Ga", "Zr", "Zr", "Zr"], "nearest_dopant_A": 2.4}]}, "best-oriented polar": {"search": "PET-MAD relaxed 18 starts, of which 18 kept this phase, and r²SCAN+rVV10 refined 2.", "r²SCAN+rVV10": {"a_b_c_A": [5.314, 5.101, 5.026], "angles_deg": [90.4, 89.9, 90.0], "volume_per_cation_site_A3": 34.06, "by_element": {"Ga": {"coordination": 4.9, "bond_A": 1.958, "bader_charge_e": 2.0}, "Zr": {"coordination": 6.5, "bond_A": 2.141, "bader_charge_e": 2.69}, "O": {"coordination": 3.3, "bond_A": 2.129, "bader_charge_e": -1.34}}, "mean_stress_in_the_plane_GPa": 2.4}, "r²SCAN": {"a_b_c_A": [5.333, 5.112, 5.039], "angles_deg": [90.4, 89.9, 90.0]}, "PBEsol": {"a_b_c_A": [5.3, 5.091, 5.015], "angles_deg": [90.5, 90.0, 90.0]}, "LDA": {"a_b_c_A": [5.249, 5.057, 4.977], "angles_deg": [90.5, 89.9, 90.0]}, "gap_eV": {"r²SCAN+rVV10": 3.99, "r²SCAN": 4.03, "PBEsol": 3.55, "LDA": 3.56, "HSE06": 5.11}, "last_filled_and_first_empty_levels'_shifts_from_the_polar_phase_eV": {"HSE06": [-0.01, 0.02]}}, "non-polar orthorhombic (Pbcn)": {"not_found": "It wasn't found without stress, so it wasn't tried as a film."}}, "r²SCAN+rVV10_structure_of_the_polar_phase": {"cell_A": [[10.627, 0.0, 0.0], [0.0, 10.202, 0.0], [-0.01, -0.063, 10.098]], "fractional_positions": {"Ga": "0.0004 0.0013 0.0071; 0.2263 0.4940 0.2660", "Zr": "0.0131 0.0062 0.5005; 0.9881 0.2385 0.2451; 0.9842 0.2362 0.7578; 0.0218 0.5066 0.0047; 0.0110 0.5045 0.5023; 0.9957 0.7458 0.2492; 0.9838 0.7456 0.7497; 0.2360 0.0093 0.2457; 0.2405 0.0138 0.7421; 0.2648 0.2533 0.0144; 0.2643 0.2436 0.4976; 0.2334 0.5080 0.7466; 0.2726 0.7268 0.0166; 0.2599 0.7358 0.4903; 0.5083 0.0089 0.9976; 0.5139 0.0077 0.4965; 0.4886 0.2486 0.2509; 0.4825 0.2473 0.7506; 0.5223 0.5101 0.9954; 0.5129 0.5079 0.4959; 0.4921 0.7454 0.2518; 0.4778 0.7440 0.7449; 0.7366 0.0082 0.2446; 0.7311 0.0077 0.7489; 0.7617 0.2452 0.9988; 0.7664 0.2420 0.4987; 0.7412 0.5063 0.2497; 0.7359 0.5115 0.7451; 0.7694 0.7474 0.9986; 0.7636 0.7425 0.4962", "O": "0.1413 0.1453 0.1311; 0.1123 0.1382 0.3784; 0.1389 0.1453 0.6297; 0.0982 0.0940 0.8798; 0.0725 0.4000 0.1740; 0.1805 0.4063 0.4280; 0.0659 0.4057 0.6792; 0.1809 0.4038 0.9188; 0.1572 0.6218 0.1391; 0.1063 0.6398 0.3818; 0.1348 0.6413 0.6288; 0.1173 0.6564 0.8862; 0.0877 0.8906 0.1321; 0.1722 0.8971 0.4059; 0.0740 0.9045 0.6723; 0.3900 0.1161 0.1266; 0.3624 0.1055 0.3754; 0.3855 0.1081 0.6263; 0.3496 0.1190 0.8774; 0.3225 0.3563 0.1825; 0.4339 0.3379 0.4307; 0.3184 0.3458 0.6736; 0.4335 0.3461 0.9284; 0.4100 0.6271 0.1122; 0.3568 0.6014 0.3618; 0.3838 0.6098 0.6185; 0.3646 0.6066 0.8718; 0.3284 0.8504 0.1720; 0.4279 0.8396 0.4253; 0.3136 0.8450 0.6656; 0.3971 0.8612 0.9103; 0.6384 0.1421 0.1234; 0.6135 0.1408 0.3734; 0.6361 0.1422 0.6238; 0.6006 0.1399 0.8748; 0.5742 0.4078 0.1726; 0.6810 0.4060 0.4249; 0.5672 0.4107 0.6762; 0.6859 0.4102 0.9206; 0.6526 0.6396 0.1239; 0.6133 0.6387 0.3732; 0.6340 0.6439 0.6215; 0.6118 0.6488 0.8723; 0.5721 0.9056 0.1672; 0.6761 0.9035 0.4181; 0.5644 0.9069 0.6725; 0.6722 0.9056 0.9226; 0.8913 0.1020 0.1154; 0.8626 0.1069 0.3713; 0.8885 0.1084 0.6228; 0.8442 0.1235 0.8650; 0.8220 0.3402 0.1752; 0.9310 0.3418 0.4222; 0.8208 0.3451 0.6739; 0.9370 0.3414 0.9307; 0.9011 0.6132 0.1259; 0.8628 0.6095 0.3746; 0.8842 0.6106 0.6245; 0.8651 0.6121 0.8750; 0.8268 0.8456 0.1739; 0.9291 0.8465 0.4196; 0.8188 0.8461 0.6696; 0.9290 0.8574 0.9168"}}, "notes_on_the_results": {"doubts": ["Of the Hf and Zr that could have eight bonds in the tetragonal cell, fewer keep them in r²SCAN (0%) and PBEsol (0%) than in r²SCAN+rVV10 (72%). So that cell has distorted there, and part of the difference between the functionals is one of structure."]}, "run_times": ["one phase's search with PET-MAD, and its r²SCAN+rVV10 relaxations in our DFT code, 5 runs (95 atoms): 489 to 1,131 s each on 4 vCPUs (AMD EPYC).", "one phase's search with PET-MAD, and its r²SCAN+rVV10 relaxations in our DFT code, 5 runs (95 atoms): 830 to 1,682 s each on 8 vCPUs (AMD EPYC).", "tighter r²SCAN+rVV10 relaxations of the phases in our DFT code, 6 runs (95 atoms): 41 to 80 s each on 8 vCPUs (AMD EPYC, AMD EPYC 9755).", "one phase's r²SCAN+rVV10 relaxations in our DFT code as a clamped film, with starts and steps from PET-MAD, 5 runs (95 atoms): 162 to 2,834 s each on 8 vCPUs (AMD EPYC 9755, Intel Xeon).", "r²SCAN+rVV10 single points in our DFT code, with a search for lower electronic states and Bader charges (95 atoms): 1,801 s on 8 vCPUs (AMD EPYC 9755).", "the phases, bands and saddle relaxed again in r²SCAN, in our DFT code, with steps from PET-MAD (95 atoms): 2,367 s on 8 vCPUs (Intel Xeon 6975P-C).", "tighter r²SCAN relaxations of the phases in our DFT code (95 atoms): 239 s on 8 vCPUs (AMD EPYC 9755).", "r²SCAN single points in our DFT code, with a search for lower electronic states (95 atoms): 575 s on 8 vCPUs (AMD EPYC 9755).", "the phases, bands and saddle relaxed again in PBEsol, in our DFT code, with steps from PET-MAD (95 atoms): 1,099 s on 8 vCPUs (AMD EPYC 9755).", "tighter PBEsol relaxations of the phases in our DFT code (95 atoms): 220 s on 8 vCPUs (AMD EPYC 9755).", "PBEsol single points in our DFT code, with a search for lower electronic states (95 atoms): 144 s on 8 vCPUs (AMD EPYC 9755).", "the phases, bands and saddle relaxed again in LDA, in our DFT code, with steps from PET-MAD (95 atoms): 1,661 s on 8 vCPUs (AMD EPYC 9755).", "tighter LDA relaxations of the phases in our DFT code (95 atoms): 353 s on 8 vCPUs (Intel Xeon Platinum 8488C).", "LDA single points in our DFT code, with a search for lower electronic states (95 atoms): 122 s on 8 vCPUs (AMD EPYC 9755).", "HSE06 single points in our DFT code, with a search for lower electronic states, 3 runs (95 atoms): 13 to 58 s each on one H100."]}